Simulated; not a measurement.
{"formula": "K2TlCrBr6", "space_group": "P2_1/c", "property": "orbital make-up of the electronic states", "method": {"name": "r²SCAN+U+rVV10 (U = 1 eV on Cr), with Löwdin's projections of the states", "program": "our DFT code", "known_error": "In our tests on eleven compounds of Cr to Ni, VASP's U, which acts on other orbitals than our DFT code's, gave the d states 1 to 9 points more of the valence edge, in one made the lowest empty state another band's, and moved the d states' centre up by up to 0.4 eV and the anion's p down by up to 0.6 in the five where those were compared, while another choice of orbitals often changes a share by 10 to 60% of itself."}, "notes": ["Our DFT code projects the states on free atoms' orbitals, made orthogonal by Löwdin's method, and our own script averages over energy, so counts and shares are approximate.", "A shell's centre is the mean energy of the middle 80% of its filled states, over all its element's atoms, and its marks are the means around their 10% and 90% points. Its count includes its share of the bonds, so a formally empty shell has one too.", "Energies are from the valence-band top, and states are counted down to −17 eV. A shell may have gaps between its marks, so its centre is a mean and needn't be a level. Weight in a distant band can pull a mark far out, and the centre too.", "The U lowers the filled states of the shell that it acts on and raises the empty ones, so these figures depend on its size.", "The shares of the highest filled and the lowest empty state are means over any states that are degenerate with them. Those within 0.3 eV can differ, since a flatter band nearby can outweigh that state.", "The rest of the states lies in shells that aren't named, such as most elements' outer s, or in no orbital, as between the atoms. Most metals' empty p shells aren't projected on, so their neighbours' counts and shares take in part of that weight.", "These states are calculated without spin–orbit coupling, which would split Br 4p and Tl 6p.", "The remaining notes are on the crystal's structure and ground state.", "In our tests on five chlorides and bromides, the gap in r²SCAN with a U was up to 1.5 eV too narrow.", "r²SCAN+U+rVV10 can choose the wrong magnetic order, or give one to a crystal that really has none."], "structure": {"cell": {"a": 7.303, "b": 8.064, "c": 13.129, "beta": 124.89}, "sites": [["K", "4e", 0.2939, 0.093, 0.7546], ["Tl", "2a", 0, 0, 0], ["Cr", "2d", 0.5, 0, 0.5], ["Br", "4e", 0.1613, 0.0345, 0.2801], ["Br", "4e", 0.2621, 0.6565, 0.0516], ["Br", "4e", 0.4118, 0.2262, 0.0592]], "relaxed_in": "r²SCAN+U+rVV10 (U = 1 eV on Cr)", "starting_structure": "a calculated one from the Alexandria database"}, "values": {"filled_shells": {"K 3p": {"electrons_per_atom": 6.0, "centre_eV": -12.36, "lower_mark_eV": -12.4, "upper_mark_eV": -12.3}, "Tl 6s": {"electrons_per_atom": 1.9, "centre_eV": -3.49, "lower_mark_eV": -4.9, "upper_mark_eV": -0.2}, "Tl 6p": {"electrons_per_atom": 0.9, "centre_eV": null, "lower_mark_eV": null, "upper_mark_eV": -1.1}, "Cr 3d": {"electrons_per_atom": 4.5, "centre_eV": -2.36, "lower_mark_eV": -3.7, "upper_mark_eV": -0.9}, "Br 4p": {"electrons_per_atom": 5.5, "centre_eV": -1.73, "lower_mark_eV": -3.3, "upper_mark_eV": -0.6}}, "shares_within_0.3_eV_of_the_valence_band_top_percent": {"Br 4p": 74, "Tl 6s": 20, "Cr 3d": 4, "the rest": 2}, "shares_within_0.3_eV_of_the_conduction_band_bottom_percent": {"Cr 3d": 55, "Br 4p": 34, "Tl 6p": 5, "Tl 6s": 1, "the rest": 6}, "shares_of_the_highest_filled_state_percent": {"Br 4p": 77, "Tl 6s": 20, "the rest": 2}, "shares_of_the_lowest_empty_state_percent": {"Cr 3d": 57, "Br 4p": 32, "Tl 6p": 5, "the rest": 6}}, "ground_state": {"method": "r²SCAN+U+rVV10", "program": "our DFT code", "energy_above_hull_meV_per_atom": 21, "magnetic_order": "antiferromagnetic"}, "notes_on_the_results": {"notes": ["Part of Tl 6p lies far down, among the s bands, which pull its lower mark down to −14.1 eV, and can pull its centre too, which comes out at −4.48 eV, so neither is given as a value.", "The highest energy at which K 3p holds most of the states is −12.26 eV, and the next band begins 2.20 eV above that."]}, "run_times": {"this_property": ["Our DFT code, r²SCAN+U+rVV10 single point with density of states (40 atoms, 3×3×3 k-mesh, 175-point k-mesh for the density of states, spin-polarised): 2.3 min on 16 vCPUs (AMD EPYC)."]}}